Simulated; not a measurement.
{"material": "amorphous Sn₆₆Mg₂₅Si₉ oxide", "nominal_atomic_percent": {"Mg": 9.09, "O": 63.64, "Si": 3.27, "Sn": 24.0}, "how_its_cells_were_made": "The learned potential PET-MAD-S 1.6 cooled 6 melts of about 100 atoms (starting temperature 3400 to 3500 K) at 74 to 78 K/ps, with its pressure corrected to DFT's, to 45% of their starting temperature, and then to 300 K in a few ps. VASP, in r²SCAN+rVV10 without spin, then relaxed each glass's atoms and volume at 0 K. Springs kept the hot anions from pairing. So fast a quench leaves more disorder than a real glass has, and the composition may really crystallise or unmix.", "cell": "Number 4 of 6. One cell's values scatter about the glass's.", "atoms_in_the_cell": {"Mg": 9, "O": 63, "Si": 3, "Sn": 24}, "structure": {"method": "A learned potential's quench, last relaxed in r²SCAN+rVV10 by our DFT code.", "cubic_cell_side_angstrom": 10.648, "positions_angstrom": {"Mg": [[6.49, 7.68, 2.27], [2.61, 6.0, 9.09], [7.34, 2.87, 7.28], [4.79, 0.44, 7.9], [1.46, 2.67, 3.71], [7.77, 9.12, 7.49], [9.85, 2.03, 1.55], [8.62, 4.16, 9.44], [8.3, 8.92, 4.43]], "O": [[8.62, 8.34, 2.59], [10.26, 10.5, 1.72], [1.44, 4.21, 5.12], [10.31, 9.15, 8.47], [5.41, 7.24, 7.02], [7.5, 4.87, 7.78], [3.86, 7.78, 4.88], [3.56, 2.83, 3.33], [8.74, 2.8, 5.83], [1.11, 7.27, 9.51], [6.19, 2.03, 5.91], [3.21, 2.58, 10.5], [0.68, 0.43, 9.93], [2.06, 4.06, 8.42], [10.17, 9.73, 4.57], [5.29, 10.53, 9.73], [0.57, 7.37, 4.82], [4.34, 8.06, 2.01], [5.66, 2.21, 0.75], [0.5, 1.69, 7.61], [7.12, 5.32, 5.11], [7.77, 7.49, 8.76], [3.42, 2.53, 6.18], [6.78, 4.51, 10.26], [8.95, 0.14, 6.87], [9.4, 8.08, 0.29], [4.47, 4.84, 5.49], [9.67, 5.54, 10.3], [8.54, 3.82, 1.96], [6.47, 3.3, 3.44], [9.55, 5.25, 4.52], [3.36, 8.74, 8.72], [2.4, 5.54, 0.36], [5.08, 7.15, 10.3], [2.05, 9.4, 3.69], [5.79, 2.22, 8.63], [5.2, 0.44, 4.28], [1.08, 1.2, 4.99], [6.33, 10.28, 6.79], [2.58, 6.14, 3.27], [1.54, 9.28, 6.34], [3.99, 10.53, 1.96], [2.61, 6.42, 7.13], [1.81, 1.51, 1.98], [9.82, 2.12, 3.53], [4.52, 5.04, 8.65], [6.56, 9.27, 1.14], [5.54, 5.95, 2.94], [10.1, 5.92, 7.55], [7.78, 0.22, 4.55], [0.18, 3.06, 10.56], [8.43, 2.22, 8.96], [3.83, 10.21, 6.28], [8.25, 7.85, 6.03], [8.13, 10.24, 9.51], [4.68, 4.43, 1.14], [2.86, 0.86, 8.41], [6.22, 8.38, 4.1], [7.7, 6.32, 1.51], [0.76, 4.07, 2.52], [2.43, 9.24, 0.44], [8.14, 1.11, 1.0], [10.51, 6.45, 2.05]], "Si": [[0.89, 8.91, 4.87], [6.41, 0.46, 5.4], [9.11, 7.11, 1.6]], "Sn": [[2.22, 0.8, 6.51], [0.56, 4.89, 0.75], [9.66, 0.99, 5.2], [1.51, 9.23, 9.3], [3.47, 8.22, 6.79], [1.54, 10.23, 1.92], [5.56, 6.56, 5.0], [9.72, 0.58, 8.6], [3.76, 6.09, 1.79], [2.73, 4.5, 6.57], [8.64, 5.95, 6.26], [4.36, 9.36, 3.7], [1.6, 2.27, 9.28], [8.51, 9.79, 0.98], [6.87, 1.16, 10.08], [3.83, 1.87, 1.65], [8.48, 3.6, 4.0], [6.17, 6.27, 8.73], [0.78, 5.66, 3.86], [4.9, 3.01, 4.75], [6.67, 4.52, 1.71], [4.92, 3.56, 9.9], [4.68, 9.07, 0.23], [9.81, 7.19, 9.05]]}}, "density": {"method": "The volume that VASP's r²SCAN+rVV10 gave after the learned potential's quench.", "known_error": "It was 4% from the measured density (root mean square) in 45 oxide glasses and dense films.", "g_per_cm3": 5.72}, "thermal_conductivity": {"method": "Calculated by the harmonic theory of Allen and Feldman, in r²SCAN+rVV10 without spin, by our plane-wave PAW DFT code. That relaxed the cell's atoms again at its volume, to 0.003 eV/Å, and found its force constants by perturbation theory, at 500 eV and Γ. They were interpolated to 4×4×4 wavevectors, with the long-ranged forces of the Born charges. A mode's diffusivity sums its couplings to the others by the heat flux, and we gave that sum's delta function a Gaussian's standard deviation of 1.2 meV, which is four spacings of the lower half of the modes. The modes have Bose–Einstein statistics, and the structure is frozen at every temperature. Anharmonicity, the long free paths of sound waves, any electrons' heat and a film's interfaces are left out.", "known_error": "It usually reads low, and it failed its check on films. For about 55 bulk oxide glasses at room temperature, it gave a median 0.8 of the measured value, and 0.65 to 1.1 for eight in ten. About a quarter of those were measured as diffusivities, which we multiplied by our own heat capacities. For 19 oxide and nitride films the median was 0.8 too, but that range was 0.5 to 1.6, and it predicted the changes between one laboratory's films no better than assuming none. In–Zn and In–Ga–Zn oxides read 0.45 to 0.75, and no oxide of Hf or Zr could be checked. Other temperatures are nearly unchecked, and the cold values can be much lower still, as Si₃N₄'s was at 100 K.", "cautions": ["Some of these results are doubtful; see the notes after them."], "at_300_k_w_per_m_k": 0.844, "along_x_y_and_z_at_300_k_w_per_m_k": [0.864, 0.843, 0.825], "by_temperature_w_per_m_k": {"100 K": 0.442, "150 K": 0.601, "200 K": 0.712, "250 K": 0.79, "300 K": 0.844, "400 K": 0.911, "500 K": 0.948, "600 K": 0.969}, "notes_on_the_results": {"cautions": ["In this cell, some interpolated modes away from Γ are imaginary, and are left out."]}}, "dielectric_response": {"method": "Perturbation theory in r²SCAN+rVV10 by our DFT code, on a shifted 2×2×2 mesh, with the ions' part from the harmonic modes at Γ. One soft mode can dominate that part in a cell.", "known_error": "These weren't themselves checked against measurements. In 356 oxide cells both constants were a median 2% above those of a method in VASP, whose static constant erred by about 25% against measured oxides. That one was 1.6 to 1.8 times too high for five of nine films with much La or Zr, and only 0.4 to 0.6 of the four highest measured constants, those of Nb₂O₅, SrTa₂O₆, LaLuO₃ and a bismuth borate.", "electronic_dielectric_constant": 3.88, "static_dielectric_constant": 16.2, "mean_born_charges_e": {"Mg": 2.17, "O": -2.0, "Si": 3.34, "Sn": 4.02}}, "run_times": ["r²SCAN+rVV10 relaxation, perturbation theory with a field and Allen–Feldman sums in our DFT code (99 atoms): 519 s on 16 vCPUs (AMD EPYC)."]}